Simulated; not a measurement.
{"formula": "FeAs3O9", "space_group": "Cc", "property": "electric field gradients and quadrupole couplings", "method": {"name": "r²SCAN+U (U = 2.5 eV on Fe)", "program": "dft", "known_error": "In our tests on 74 crystals, none a known magnet or with a U, 83 quadrupole couplings lay typically 10% from the measured ones, but small ones can be far off, and in four salts with nearly degenerate d orbitals Fe's Mössbauer splittings were mostly 1.6 to 3 times too large."}, "notes": ["The gradients are for atoms at rest. Vzz is the tensor's principal value of largest size. A coupling is the size of eQVzz/h, for the isotope's tabulated quadrupole moment Q (Stone, IAEA, INDC(NDS)-0833, 2021). A site's number counts its element's sites in the structure's order.", "The gradients are those of the magnetic state, whose order, uneven filling of the orbitals or slight distortion can give a site a gradient or an asymmetry that the structure's symmetry forbids. Where it makes a site's atoms differ, the largest is given. An NQR line leaves out the hyperfine field of that order, which would split it.", "The remaining notes are on the crystal's structure and ground state.", "In our tests on oxides, the gap in r²SCAN with a U missed measured ones by 0.5 eV on average, and was about as often too wide as too narrow.", "r²SCAN+U can choose the wrong magnetic order, or give one to a crystal that really has none."], "caution": "Some of these results are doubtful; see the notes after them.", "values": {"sites": {"Fe": {"Vzz_1e21_V_per_m2": 1.14, "asymmetry": 0.54}, "As1": {"Vzz_1e21_V_per_m2": -14.2, "asymmetry": 0.6, "Vzz_axis": "at 30° to its shortest bond (to O)", "isotope": "75As", "quadrupole_coupling_size_MHz": 107, "highest_NQR_line_MHz": 56.6}, "As2": {"Vzz_1e21_V_per_m2": -14.6, "asymmetry": 0.8, "Vzz_axis": "at 30° to its shortest bond (to O)", "isotope": "75As", "quadrupole_coupling_size_MHz": 110, "highest_NQR_line_MHz": 60.6}, "As3": {"Vzz_1e21_V_per_m2": -15.2, "asymmetry": 0.57, "Vzz_axis": "at 29° to its shortest bond (to O)", "isotope": "75As", "quadrupole_coupling_size_MHz": 114, "highest_NQR_line_MHz": 60.0}, "O1": {"Vzz_1e21_V_per_m2": 14.9, "asymmetry": 0.13, "isotope": "17O", "quadrupole_coupling_size_MHz": 9.21, "highest_NQR_line_MHz": 2.76}, "O2": {"Vzz_1e21_V_per_m2": 14.5, "asymmetry": 0.13, "isotope": "17O", "quadrupole_coupling_size_MHz": 9.0, "highest_NQR_line_MHz": 2.69}, "O3": {"Vzz_1e21_V_per_m2": 15.6, "asymmetry": 0.58, "isotope": "17O", "quadrupole_coupling_size_MHz": 9.67, "highest_NQR_line_MHz": 2.74}, "O4": {"Vzz_1e21_V_per_m2": 14.9, "asymmetry": 0.36, "isotope": "17O", "quadrupole_coupling_size_MHz": 9.22, "highest_NQR_line_MHz": 2.7}, "O5": {"Vzz_1e21_V_per_m2": 15.9, "asymmetry": 0.54, "isotope": "17O", "quadrupole_coupling_size_MHz": 9.85, "highest_NQR_line_MHz": 2.81}, "O6": {"Vzz_1e21_V_per_m2": 16.4, "asymmetry": 0.57, "isotope": "17O", "quadrupole_coupling_size_MHz": 10.2, "highest_NQR_line_MHz": 2.89}, "O7": {"Vzz_1e21_V_per_m2": 15.2, "asymmetry": 0.14, "isotope": "17O", "quadrupole_coupling_size_MHz": 9.43, "highest_NQR_line_MHz": 2.82}, "O8": {"Vzz_1e21_V_per_m2": 15.3, "asymmetry": 0.26, "isotope": "17O", "quadrupole_coupling_size_MHz": 9.44, "highest_NQR_line_MHz": 2.8}, "O9": {"Vzz_1e21_V_per_m2": 15.3, "asymmetry": 0.16, "isotope": "17O", "quadrupole_coupling_size_MHz": 9.45, "highest_NQR_line_MHz": 2.82}}}, "structure": {"cell": {"a": 13.671, "b": 6.713, "c": 9.796, "beta": 127.26}, "sites": [["Fe", "4a", 0, 0.2339, 0], ["As", "4a", 0.132, 0.105, 0.8184], ["As", "4a", 0.2386, 0.454, 0.724], ["As", "4a", 0.3665, 0.0793, 0.6778], ["O", "4a", 0.0164, 0.1055, 0.829], ["O", "4a", 0.1256, 0.0507, 0.1839], ["O", "4a", 0.1426, 0.345, 0.7632], ["O", "4a", 0.1506, 0.3857, 0.0702], ["O", "4a", 0.2601, 0.2688, 0.6186], ["O", "4a", 0.2785, 0.0911, 0.0129], ["O", "4a", 0.3644, 0.4708, 0.4084], ["O", "4a", 0.4031, 0.029, 0.3538], ["O", "4a", 0.4758, 0.1673, 0.6714]], "relaxed_in": "r²SCAN+U (U = 2.5 eV on Fe)", "starting_structure": "a calculated one from the Alexandria database"}, "ground_state": {"method": "r²SCAN+U", "program": "dft", "energy_above_hull_meV_per_atom": 23, "magnetic_order": "antiferromagnetic"}, "notes_on_the_results": {"notes": ["By Löwdin's projections, As1's p orbital along the axis of Vzz holds 0.64 electrons, and the two across it 0.64 each on average; As2's p orbital along the axis of Vzz holds 0.64 electrons, and the two across it 0.65 each on average; As3's p orbital along the axis of Vzz holds 0.65 electrons, and the two across it 0.64 each on average. These counts move charge from anions to cations, so they compare only between sites with like neighbours, and to about 0.03 electron. In our tests an imbalance of under 0.2 electron followed the gradient poorly.", "Where the asymmetry is near 1, Vzz's sign and axis say little."]}, "run_times": {"this_property": ["r²SCAN+U single point with electric field gradients (26 atoms, 120 k-points, spin-polarised): 1.8 min on 16 vCPUs (AMD EPYC).", "r²SCAN+U single point (26 atoms, 120 k-points, spin-polarised): 2.2 min on 16 vCPUs (AMD EPYC).", "Together these used 64 vCPU-minutes."]}}